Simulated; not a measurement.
{"formula": "KCeAuTe3", "space_group": "P2_1/m", "property": "altermagnetism and spin splitting", "method": {"name": "r²SCAN+rVV10", "program": "dft", "known_error": "Its classing of a given order agreed with a second analysis for all 137 antiferromagnets in our tests, so it is as sure as the calculated order and structure."}, "notes": ["The values leave out spin–orbit coupling.", "The remaining notes are on the crystal's structure and ground state.", "r²SCAN leaves the 4f electron of trivalent Ce at the Fermi level, which can make an insulator a metal. A partly filled 4f shell has several states in r²SCAN, and a calculation can end in one that is up to 0.1 eV per atom above the lowest.", "r²SCAN+rVV10 can give a metal moments that are too large, or that the real one lacks, and can choose the wrong order."], "caution": "The crystal's structure or ground state is in some doubt; see the notes after the results.", "values": {"is_altermagnet": false, "largest_spin_moment_within_a_sphere_μB": 0.4}, "structure": {"cell": {"a": 9.483, "b": 4.391, "c": 10.223, "beta": 107.99}, "sites": [["K", "2e", 0.2065, 0.25, 0.2424], ["Ce", "2e", 0.6875, 0.25, 0.162], ["Au", "2e", 0.0899, 0.25, 0.5864], ["Te", "2e", 0.0943, 0.25, 0.8619], ["Te", "2e", 0.5479, 0.25, 0.8404], ["Te", "2e", 0.7634, 0.25, 0.4749]], "relaxed_in": "r²SCAN+rVV10", "starting_structure": "a calculated one from the Alexandria database"}, "ground_state": {"method": "r²SCAN+rVV10", "program": "dft", "energy_above_hull_meV_per_atom": 56, "magnetic_order": "antiferromagnetic", "kind_of_order_is_decided_in_this_method": false}, "notes_on_the_results": {"notes": ["In the calculated order, spins are parallel out to 4.39 Å, and opposed in all of the Ce–Ce pairs at 4.60 Å. The real crystal's pattern can be another.", "It isn't an altermagnet, since an inversion takes one spin's atoms to the other's, which makes the two spins' bands the same at every k-point. None of the orders that were searched is one.", "The remaining notes are on the crystal's structure and ground state.", "The magnetic order is undecided, since the lowest states are too close to rank with confidence.", "Spin–orbit coupling takes the ground state's density of states at the Fermi level from 0.55 to 0.78 per eV per atom. So large a change may come from a sharp peak, and is then unreliable.", "Spin–orbit coupling takes the ground state's largest spin moment from 0.49 to 0.30 μB."]}}